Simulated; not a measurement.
{"formula": "BaY3F11", "space_group": "P-1", "property": "refractive index and optical absorption", "method": {"name": "r²SCAN by independent particles, moved to HSE06's gap, without excitons, local fields, phonons or spin–orbit coupling", "program": "dft", "known_error": "In our tests on 54 crystals with direct gaps over 1.2 eV, it missed the refractive index measured below the gap by 3% on average, while Abbe numbers were about a quarter too high, and absorption near the edge was often only half the measured."}, "notes": ["The onsets rest on HSE06's gap, which is too narrow in such halides, and leave out excitons, which lower a real edge and so take back part of that error. In our tests on five, that gap lay from 1.5 eV under the measured edge of absorption to 0.3 above it.", "The remaining notes are on the crystal's structure and ground state.", "The gap of a halide in r²SCAN is typically 25 to 35% too narrow, by our tests."], "structure": {"cell": {"a": 7.677, "b": 8.075, "c": 8.125, "alpha": 80.97, "beta": 64.31, "gamma": 63.5}, "sites": [["Ba", "2i", 0.1884, 0.2525, 0.3407], ["Y", "2i", 0.2273, 0.2475, 0.7979], ["Y", "2i", 0.2702, 0.7682, 0.7079], ["Y", "2i", 0.3117, 0.7439, 0.1514], ["F", "2i", 0.0517, 0.6219, 0.3026], ["F", "2i", 0.0637, 0.0354, 0.2435], ["F", "2i", 0.0697, 0.7931, 0.0206], ["F", "2i", 0.1287, 0.5569, 0.792], ["F", "2i", 0.2267, 0.7151, 0.4657], ["F", "2i", 0.2696, 0.0414, 0.6142], ["F", "2i", 0.3236, 0.316, 0.9948], ["F", "2i", 0.3515, 0.916, 0.8903], ["F", "2i", 0.3972, 0.3121, 0.5042], ["F", "2i", 0.4264, 0.8957, 0.2651], ["F", "2i", 0.4878, 0.5654, 0.8441]], "relaxed_in": "r²SCAN", "starting_structure": "a calculated one from the Materials Project"}, "values": {"refractive_index_at_long_wavelengths": 1.55, "electronic_permittivity": 2.4, "refractive_index_at_589_nm": 1.56, "refractive_index_at_589_nm_by_polarisation": {"at 45° from b": 1.55, "at 45° from c": 1.56, "at 15° from a": 1.57}, "birefringence_at_long_wavelengths": 0.017, "birefringence_at_589_nm": 0.017, "abbe_number": 98, "onset_of_direct_absorption_at_1_per_μm_eV": 9.57, "onset_above_band_gap_eV": 0.08, "onset_of_direct_absorption_at_10_per_μm_eV": 10.25, "direct_absorption_at_589_nm_per_μm": 0, "efficiency_of_an_ideal_solar_cell_0.5_μm_thick_by_direct_absorption_percent": 0.0}, "ground_state": {"method": "r²SCAN", "program": "dft", "energy_above_hull_meV_per_atom": 48, "magnetic_order": "none"}, "notes_on_the_results": {"notes": ["Every transition is moved up by 1.50 eV, which makes the least direct gap 9.51 eV, as in HSE06. The band gap in HSE06 is 9.49 eV, and without phonons nothing is absorbed between the two.", "The transition across r²SCAN's least direct gap, at Γ, is forbidden or nearly so: its Kane energy 2|p|²/m is under 0.01 eV. The first transition at that point whose mean Kane energy is 1 eV or more lies 0.39 eV higher.", "Some polarisation reaches 1 per μm at 9.54 eV, and at 9.88 eV all of them do, a spread of 0.34 eV. The first polarisation lies at 48° from b and the last at 29° from b, 32° apart. In between, the strongest absorption falls back to 1.1 per μm, at 9.78 eV.", "Up to 17 eV, the mean ε₂, smoothed by 0.1 eV, has a peak of 4.4 at 12.5 eV."]}, "run_times": {"this_property": ["HSE06 single point with band energies (30 atoms, 3×3×3 k-mesh, bands at 7 k-points): 41 s on 16 vCPUs (AMD EPYC).", "r²SCAN single point with independent-particle optics (30 atoms, 48 k-points, 266 bands, k·p interpolation between the k-points): 90 s on 16 vCPUs (AMD EPYC).", "r²SCAN single point with independent-particle optics (30 atoms, 48 k-points, 1 k-point for the optics, 111 empty bands): 22 s on 16 vCPUs (AMD EPYC).", "Together these used 41 vCPU-minutes."]}}